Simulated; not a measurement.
{"formula": "ZrNiSb", "space_group": "F-43m", "property": "relaxed structure and formation energy", "method": {"name": "r²SCAN", "program": "dft", "known_error": "On compounds other than oxides and halides in our tests, it missed measured formation enthalpies by 0.06 eV per atom and volumes by 1.6% on average. Its competing phases and elements may have used any of our builds. Put on one zero, their energies agreed within 0.13 meV per atom in nine of ten, but about one magnetic run in fifty ended in another state."}, "notes": ["A learned potential took the relaxation's first steps, and DFT finished it. No distortion of lower symmetry was looked for, except any that an order of spins or orbitals brings, so the crystal may be unstable against one.", "The values with spin–orbit coupling rest on a further run, with no atom moved. All the others leave it out.", "The hull is built from a list of measured and predicted phases of these elements, in the same method. Most of those were relaxed by a learned potential and then loosely by DFT, which in a few left the potential's cell as it was.", "In our tests the cohesive energies of 22 transition metals missed by 0.4 eV per atom on average, and a compound carries its elements' errors in proportion.", "The states at the Fermi level are averaged over about 0.1 eV.", "The formation energy is relative to ω-Zr (lower in r²SCAN than its usual form), ferromagnetic fcc Ni and rhombohedral Sb."], "caution": "Some of these results are doubtful; see the notes after them.", "structure": {"cell": {"a": 6.114}, "sites": [["Zr", "4a", 0, 0, 0], ["Ni", "4c", 0.25, 0.25, 0.25], ["Sb", "4b", 0.5, 0.5, 0.5]], "relaxed_in": "r²SCAN", "before_relaxation": {"source": "a calculated one from the Open Quantum Materials Database", "space_group": "F-43m", "cell": {"a": 6.134}, "sites": [["Zr", "4a", 0, 0, 0], ["Ni", "4c", 0.25, 0.25, 0.25], ["Sb", "4b", 0.5, 0.5, 0.5]]}}, "values": {"formation_energy_eV_per_atom": -0.69, "energy_above_hull_meV_per_atom": 37, "cohesive_energy_eV_per_atom": 4.99, "band_gap_eV": 0.0, "states_at_fermi_level_per_eV_per_atom": 0.55, "unenhanced_sommerfeld_coefficient_mJ_per_K2_per_mol_of_atoms": 1.3, "density_g_per_cm3": 7.9, "volume_Å3_per_atom": 19.04, "magnetic_order": "none", "formation_energy_with_spin_orbit_eV_per_atom": -0.687, "band_gap_with_spin_orbit_eV": 0.0, "states_at_fermi_level_with_spin_orbit_per_eV_per_atom": 0.56, "dimensions_of_bonding": 3, "is_polar": false, "nearest_neighbours_Å": {"Ni–Sb": 2.65, "Zr–Ni": 2.65}, "neighbours": {"Zr": "4 Ni at 2.65 Å and 6 Sb at 3.06 Å", "Ni": "4 Zr at 2.65 Å and 4 Sb at 2.65 Å", "Sb": "4 Ni at 2.65 Å and 6 Zr at 3.06 Å"}, "lowest_mixture_of_other_formulas": [{"formula": "Zr3Ni4Sb4", "space_group": "I-42m", "share_of_atoms": 0.715, "formation_energy_eV_per_atom": -0.731, "structure_is_from": "OQMD"}, {"formula": "Zr5NiSb3", "space_group": "P6_3/mcm", "share_of_atoms": 0.22, "formation_energy_eV_per_atom": -0.797, "structure_is_from": "the Materials Project"}, {"formula": "ZrNi3", "space_group": "P6_3/mmc", "share_of_atoms": 0.065, "formation_energy_eV_per_atom": -0.441, "structure_is_from": "the Materials Project"}], "energy_above_that_mixture_meV_per_atom": 37}, "notes_on_the_results": {"notes": ["Another structure of this formula, one from the Materials Project in space group Pnma, lies 4 meV per atom above the crystal, which counts as a tie, and its volume is about 6% smaller.", "The relaxed crystal is itself among the listed phases, one built by analogy with a form of TiNiSb.", "No lower state came from starting with parallel or opposed spins."]}, "run_times": {"relaxation_and_ground_state": ["The learned potential PET-OMat, first guess at the structure, which DFT may not use (3 atoms): 9 s on 4 vCPUs (AMD EPYC).", "r²SCAN single point, 7 runs: from 3 s (3 atoms, 6×6×6 k-mesh, spin-polarised) to 18 s (6 atoms, 256 k-points, spin-polarised, light settings) on 4 vCPUs, summing to 65 s.", "r²SCAN relaxation, 2 runs (3 atoms): 4 s (9×9×9 k-mesh, 4 steps) and 18 s (15×15×15 k-mesh, 2 steps) on 4 vCPUs.", "r²SCAN single point with band energies (3 atoms, 9×9×9 k-mesh, bands at 132 k-points): 11 s on 4 vCPUs (Intel Xeon).", "r²SCAN single point with density of states (3 atoms, 13×13×13 k-mesh): 12 s on 4 vCPUs (Intel Xeon).", "r²SCAN+SOC single point with density of states (3 atoms, 13×13×13 k-mesh): 24 s on 4 vCPUs (Intel Xeon).", "Together these used 9.5 vCPU-minutes."]}}